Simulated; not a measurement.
{"material": "amorphous Si₁₅As₅Te₅₀S₃₀", "nominal_atomic_percent": {"As": 5.0, "S": 30.0, "Si": 15.0, "Te": 50.0}, "how_its_cells_were_made": "A learned potential (a NEP) cooled 6 melts of about 100 atoms (starting temperature 1200 K) at 0.7 K/ps, under 0.3 GPa, and another, PET-MAD, annealed them. VASP, in r²SCAN+rVV10 without spin, then relaxed each glass's atoms and volume at 0 K. The melts were cooled under a load, which was chosen to bring six trial glasses near their measured densities. So fast a quench leaves more disorder than a real glass has, and the composition may really crystallise or unmix.", "caution": "Some of these results are doubtful; see the notes after them.", "cell": "Number 1 of 6. One cell's values scatter about the glass's.", "atoms_in_the_cell": {"As": 4, "S": 30, "Si": 15, "Te": 50}, "structure": {"method": "A learned potential's quench, last relaxed in r²SCAN+rVV10 by our DFT code.", "cubic_cell_side_angstrom": 14.79, "positions_angstrom": {"As": [[1.27, 2.67, 0.79], [9.4, 5.36, 7.88], [11.74, 12.76, 6.67], [5.08, 13.29, 9.36]], "S": [[8.43, 8.37, 2.5], [8.81, 7.89, 13.22], [6.39, 0.05, 0.19], [9.49, 4.78, 12.52], [12.8, 0.34, 4.1], [8.69, 5.51, 4.04], [6.32, 9.92, 7.95], [6.22, 7.87, 5.18], [3.99, 2.13, 3.43], [7.4, 5.5, 0.63], [9.28, 8.49, 6.01], [7.43, 2.45, 2.82], [10.57, 6.02, 0.97], [5.45, 11.65, 0.52], [7.07, 13.32, 8.19], [10.97, 11.71, 8.57], [9.43, 14.42, 4.03], [5.41, 4.46, 5.18], [4.26, 12.36, 6.33], [1.95, 10.91, 1.13], [13.86, 12.69, 7.54], [4.33, 10.28, 3.58], [6.8, 1.34, 5.79], [11.08, 0.07, 7.18], [10.12, 2.61, 5.1], [1.99, 3.71, 5.83], [2.07, 13.02, 3.97], [3.06, 14.24, 0.76], [5.49, 13.69, 3.34], [7.53, 11.35, 5.27]], "Si": [[5.89, 2.58, 4.3], [12.97, 11.93, 9.33], [8.75, 6.3, 2.07], [4.01, 10.39, 1.45], [11.0, 0.67, 5.12], [5.07, 13.63, 1.21], [4.1, 12.33, 4.19], [8.18, 7.52, 4.44], [6.28, 11.83, 6.92], [8.76, 6.58, 11.51], [7.33, 9.41, 6.17], [9.09, 6.0, 14.2], [8.43, 1.47, 4.42], [1.8, 12.92, 1.84], [3.45, 3.98, 4.39]], "Te": [[10.21, 7.27, 9.58], [12.77, 11.95, 2.32], [14.59, 1.95, 4.94], [3.11, 4.3, 8.92], [13.24, 9.39, 5.61], [11.73, 5.24, 6.47], [2.74, 5.99, 2.96], [3.14, 4.4, 11.72], [11.99, 10.78, 14.71], [0.54, 12.05, 12.56], [9.18, 0.87, 12.77], [0.68, 1.66, 13.21], [14.4, 7.26, 2.17], [9.92, 14.34, 10.56], [6.11, 10.58, 11.76], [13.62, 3.58, 1.03], [11.38, 1.36, 14.38], [9.39, 11.66, 11.52], [1.67, 10.33, 8.42], [4.28, 0.95, 8.75], [13.21, 13.46, 11.39], [1.72, 6.77, 5.55], [14.65, 8.69, 14.61], [2.53, 7.56, 8.76], [2.97, 4.63, 0.09], [1.77, 0.23, 7.8], [13.2, 7.18, 7.6], [0.02, 1.3, 9.61], [9.47, 12.03, 14.2], [3.59, 9.69, 12.73], [0.26, 3.92, 8.58], [13.03, 2.79, 12.61], [12.09, 8.19, 3.36], [13.58, 4.2, 3.72], [14.1, 5.64, 10.74], [7.39, 2.61, 10.2], [1.66, 7.23, 11.38], [4.36, 8.23, 0.25], [10.01, 3.14, 9.08], [5.76, 13.32, 11.92], [11.63, 9.38, 11.83], [14.38, 13.87, 1.16], [13.95, 9.7, 9.97], [6.29, 4.85, 9.04], [4.88, 2.42, 14.78], [2.45, 11.96, 10.62], [12.84, 7.16, 13.1], [4.5, 1.86, 12.03], [6.27, 6.55, 11.21], [1.16, 9.44, 4.97]]}}, "density": {"method": "The volume that VASP's r²SCAN+rVV10 gave after the learned potential's quench.", "known_error": "It was about 4% under the measured density in 32 chalcogenide glasses and films.", "g_per_cm3": 4.14}, "thermal_conductivity": {"method": "Calculated by the harmonic theory of Allen and Feldman, in r²SCAN+rVV10 without spin, by our plane-wave PAW DFT code. That relaxed the cell's atoms again at its volume, to 0.003 eV/Å, and found its force constants by perturbation theory, at 300 eV and Γ. They were interpolated to 4×4×4 wavevectors, with the long-ranged forces of the Born charges. A mode's diffusivity sums its couplings to the others by the heat flux, and we gave that sum's delta function a Gaussian's standard deviation of 0.43 meV, which is four spacings of the lower half of the modes. The modes have Bose–Einstein statistics, and the structure is frozen at every temperature. Anharmonicity, the long free paths of sound waves, any electrons' heat and a film's interfaces are left out.", "known_error": "It usually reads low, and it failed its check on changes. For about 35 chalcogenide glasses and films at room temperature, it gave a median of about 0.75 of the measured value, and 0.6 to 1.15 for eight in ten. Most bulk selenides read about 0.7, as did Ge₂Sb₂Te₅, the best-measured film, while one laboratory's films and two Te-rich glasses mostly read high. It followed the changes among bulk Ge–Ga–Se glasses, but among like tellurides it did worse than assuming none. Other temperatures are unchecked, and many such glasses soften or crystallise below 600 K.", "at_300_k_w_per_m_k": 0.127, "along_x_y_and_z_at_300_k_w_per_m_k": [0.133, 0.117, 0.13], "by_temperature_w_per_m_k": {"100 K": 0.114, "150 K": 0.12, "200 K": 0.123, "250 K": 0.125, "300 K": 0.127, "400 K": 0.128, "500 K": 0.129, "600 K": 0.129}}, "dielectric_response": {"method": "Perturbation theory in r²SCAN+rVV10 by our DFT code, on one shifted k-point, with the ions' part from the harmonic modes at Γ. One soft mode can dominate that part in a cell.", "known_error": "These weren't checked against measurements, and defect levels in a quenched cell's gap can inflate them. In 99 chalcogenide cells the electronic constant was a median 6% above that of a method in VASP, and the static one 9%. In this cell, the program warned that the k-points may be too few for this response.", "electronic_dielectric_constant": 9.85, "static_dielectric_constant": 19.3, "mean_born_charges_e": {"As": 1.13, "S": -1.57, "Si": 2.61, "Te": 0.07}}, "notes_on_the_results": {"caution": ["Some or all of this glass's cells have partly unmixed, into domains about as wide as a cell. So the values can depend on the cell's size, and needn't be a uniform glass's. "]}, "run_times": ["r²SCAN+rVV10 relaxation, perturbation theory with a field and Allen–Feldman sums in our DFT code (99 atoms): 918 s on 16 vCPUs (AMD EPYC)."]}